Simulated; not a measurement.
{"formula": "NaAc2TaS6", "space_group": "R-3", "property": "electric field gradients and quadrupole couplings", "method": {"name": "r²SCAN+rVV10", "program": "dft", "known_error": "In our tests on 74 crystals, 83 quadrupole couplings of various elements lay typically 10% from the measured ones, and within 25% four times in five, though small ones can be far off."}, "notes": ["The gradients are for atoms at rest. Vzz is the tensor's principal value of largest size. A coupling is the size of eQVzz/h, for the isotope's tabulated quadrupole moment Q (Stone, IAEA, INDC(NDS)-0833, 2021).", "Spin–orbit coupling is left out, which can move the gradients at and beside Ta. In our tests it moved some heavy elements' by next to nothing, and Bi's in Bi₂Se₃ by over half.", "We haven't compared a gradient at Ac with measurement, so the known error doesn't cover it.", "The remaining notes are on the crystal's structure and ground state.", "The gap in r²SCAN+rVV10 is typically 20 to 30% too narrow, by our tests."], "caution": "Some of these results are doubtful; see the notes after them.", "values": {"sites": {"Na": {"Vzz_1e21_V_per_m2": 0.53, "asymmetry": 0.0, "Vzz_axis": "along c", "isotope": "23Na", "quadrupole_coupling_size_MHz": 1.34, "highest_NQR_line_MHz": 0.67}, "Ac": {"Vzz_1e21_V_per_m2": 20.2, "asymmetry": 0.0}, "Ta": {"Vzz_1e21_V_per_m2": 2.74, "asymmetry": 0.0, "isotope": "181Ta", "quadrupole_coupling_size_MHz": 210, "highest_NQR_line_MHz": 45.0}, "S": {"Vzz_1e21_V_per_m2": 2.66, "asymmetry": 0.92, "isotope": "33S", "quadrupole_coupling_size_MHz": 4.46, "highest_NQR_line_MHz": 2.53}}}, "structure": {"cell": {"a": 7.179, "c": 15.971}, "sites": [["Na", "3a", 0, 0, 0], ["Ac", "6c", 0, 0, 0.2552], ["Ta", "3b", 0, 0, 0.5], ["S", "18f", 0.0278, 0.4243, 0.2527]], "relaxed_in": "r²SCAN+rVV10", "starting_structure": "a calculated one from the Alexandria database"}, "ground_state": {"method": "r²SCAN+rVV10", "program": "dft", "energy_above_hull_meV_per_atom": 47, "magnetic_order": "none"}, "notes_on_the_results": {"notes": ["Where the asymmetry is near 1, Vzz's sign and axis say little.", "The remaining notes are on the crystal's structure and ground state.", "The crystal's relaxation began in space group R3 with 10 atoms in the primitive cell, and ended within 0.03 Å of the higher symmetry of space group R-3."]}, "run_times": {"this_property": ["r²SCAN+rVV10 single point with electric field gradients (10 atoms, 162 k-points): 40 s on 4 vCPUs (Intel Xeon)."]}}